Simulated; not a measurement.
{"conductor": "CoSi2 (fluorite)", "space_group": "Fm-3m (225)", "shape": "a free-standing wire along [100]", "atoms_in_the_bare_cut's_repeat": "Co2Si4", "nominal_diameter_nm_at_r²SCAN's_lattice": 0.42, "series": ["The wires of CoSi2 (fluorite) along [100]"], "about": "The ballistic conductance counts the channels that are open along the current, with the atoms at rest. It's the most that this perfect periodic structure could pass, with ideal contacts, and isn't a resistivity: a real line conducts far less once it's longer than a mean free path, and roughness can scatter its surface's states most.", "method": "Plane-wave PAW DFT in VASP, in r²SCAN, PBEsol and RPBE, at 450 eV, with the datasets Si and Co, about 11 Å of vacuum and no dipole correction. The structure is r²SCAN's, and in PBEsol and RPBE it's scaled evenly to that method's own bulk volume, without being relaxed again. The self-consistent run, which gives the work function, has a Gaussian smearing of 0.06 eV, and k-points that span 60 Å or more. In its fixed potential we took the bands and their slopes at 52 k-points in r²SCAN, on a mesh that is 5 times as fine near the Fermi level. Our own script then continued each level linearly across its cell of that mesh, found the chemical potential at 300 K, and averaged the number of open channels over the electrons' energies. The bulk's values are calculated likewise, along the same direction. The nominal diameter and cross-section are those of a cylinder that holds the conductor's atoms at the bulk's mean volume for an atom. The excess energy is at 0 K, over as much of the bulk crystal as its atoms make. 1 fΩ m² is 10⁻¹⁵ Ω m², and one quantum is 77.5 µS.", "structure_found_by": "Of the round cuts of about this diameter through the crystal, we took the one that breaks the fewest bonds for its girth and keeps near the formula, by a count of bonds and not by DFT. It keeps r²SCAN's bulk lattice along its axis, in the shortest repeat. PBEsol relaxed all its atoms, both as cut and from a shaken start with no symmetry. The shaken one ended no lower, to within 4 meV, so r²SCAN then relaxed the other. Longer repeats and other packings weren't searched, so it needn't be the lowest form, and a real wire might reconstruct or break up. r²SCAN's relaxation has 0.1 eV of smearing, and k-points that span 40 Å or more. With those it also tried a start with parallel moments and one with mixed signs. The cell is 0.092 eV lower with moments, so it was relaxed again with them, and the other methods start from those. Each method's final run also started from larger moments, whose state is taken, with no further relaxation, if it's over 3 meV lower. r²SCAN was also searched again with its final run's settings, from parallel and mixed moments, and the lowest settled state is taken if it's over 3 meV lower, in that method alone and with no further relaxation. Another magnetic order may be lower still.", "tests": "Our sums gave free electrons' exact conductance within 1% in one, two and three dimensions, but they can miscount at a node or a small gap, usually upwards, unless the mesh there is very fine. Several metals' bulk conductances are within about 1% of those that a second code, our DFT code, gave by another method, and CoSi's and CuAl2's within 3%. A finer mesh moved most tested bulks' by at most about 1%. In six wires, of Cu, Ru, Mo, NiAl, CoSi and NbAs, a cutoff of 600 eV, 5 Å more vacuum or denser k-points in the self-consistent run moved r²SCAN's conductance by at most 1.3%, its excess energy by 0.2% and its work function by 0.09 eV (2%). Two other settings matter more. ", "lab_check": "The conductance hasn't been checked against measurements. The work functions missed our check, on 24 clean faces of ten elements, in films of 1.5 nm or more, against Derry, Kern and Worth's recommended values (as arXiv:1902.07811 quotes them). On average r²SCAN's were 0.28 eV (5.9%) off, PBEsol's 0.20 eV (4.2%) and RPBE's 0.41 eV (8.7%), mostly too low, where our mark was 5%. Their changes between faces were 38 to 43% off, against a mark of 35%, though about 89% had the right sign.", "doubts": ["Some of these results are doubtful; see the notes after them."], "results": {"r²SCAN": {"ballistic_conductance_along": {"[100]": {"in_quanta_of_2e2_over_h": 1.49, "per_area_of_the_cross_section_per_fOhm_m2": 0.817, "the_bulk's_per_fOhm_m2": 0.793, "over_the_bulk's": 1.03, "quanta_with_the_chemical_potential_shifted_by_eV": {"-0.2": 1.58, "-0.1": 1.5, "+0.1": 1.3, "+0.2": 1.49}, "percent_in_the_up_spin": 100, "conductivity_over_the_bulk's_if_all_states_had_one_lifetime": 1.15}}, "density_of_states_at_the_chemical_potential_per_eV_and_atom_of_the_conductor": 0.22, "the_bulk's_density_of_states": 0.32, "work_function_eV": 4.45, "excess_energy_eV_per_atom": 1.703, "excess_energy_per_nominal_surface_J_m2": 2.31, "moments_in_the_atoms'_spheres_muB": {"least": 0.0, "most": 0.95, "sum": 1.9}}, "PBEsol": {"lengths_scaled_by": 0.9999, "ballistic_conductance_along": {"[100]": {"in_quanta_of_2e2_over_h": 1.99, "per_area_of_the_cross_section_per_fOhm_m2": 1.09, "the_bulk's_per_fOhm_m2": 0.806, "over_the_bulk's": 1.36, "quanta_with_the_chemical_potential_shifted_by_eV": {"-0.2": 2.06, "-0.1": 1.66, "+0.1": 2.32, "+0.2": 2.86}, "percent_in_the_up_spin": 75, "conductivity_over_the_bulk's_if_all_states_had_one_lifetime": 0.979}}, "density_of_states_at_the_chemical_potential_per_eV_and_atom_of_the_conductor": 0.518, "the_bulk's_density_of_states": 0.337, "work_function_eV": 4.38, "excess_energy_eV_per_atom": 1.78, "excess_energy_per_nominal_surface_J_m2": 2.42, "moments_in_the_atoms'_spheres_muB": {"least": 0.02, "most": 0.56, "sum": 1.2}}, "RPBE": {"lengths_scaled_by": 1.0134, "ballistic_conductance_along": {"[100]": {"in_quanta_of_2e2_over_h": 1.63, "per_area_of_the_cross_section_per_fOhm_m2": 0.871, "the_bulk's_per_fOhm_m2": 0.787, "over_the_bulk's": 1.11, "quanta_with_the_chemical_potential_shifted_by_eV": {"-0.2": 2.07, "-0.1": 1.62, "+0.1": 1.77, "+0.2": 2.07}, "percent_in_the_up_spin": 91, "conductivity_over_the_bulk's_if_all_states_had_one_lifetime": 0.907}}, "density_of_states_at_the_chemical_potential_per_eV_and_atom_of_the_conductor": 0.509, "the_bulk's_density_of_states": 0.354, "work_function_eV": 4.28, "excess_energy_eV_per_atom": 1.412, "excess_energy_per_nominal_surface_J_m2": 1.87, "moments_in_the_atoms'_spheres_muB": {"least": 0.02, "most": 0.77, "sum": 1.62}}}, "agreement_on_the_conductance_per_area": {"[100]": {"range_across_methods_as_percent_of_their_mean": 30, "it_is": "within 3% of the bulk's in at least one method"}}, "inside_the_wire": {"about": "In r²SCAN. The shares of the conductance along [100] weigh each state by its projections on the atoms' spheres, which favour d orbitals.", "a_bond_joins_atoms_of_the_ideal_cut_within_A": 2.76, "percent_of_the_bulk's_bonds_lost": 50, "mean_change_in_a_bond's_length_percent": -3.0, "widest_distance_across_between_nuclei_A": 2.6, "percent_of_atoms_that_lost_a_bond": 100, "percent_of_the_conductance_on_those": 100}, "structure_in_r²SCAN": {"repeat_A": [[5.3132, 0.0, 0.0]], "currents'_directions": {"[100]": [1.0, 0.0, 0.0]}, "atoms_A": [["Co", 0.0, 2.423, 5.14], ["Si", 1.174, 4.344, 5.117], ["Si", 4.139, 4.344, 5.117], ["Si", 3.831, 2.506, 6.747], ["Si", 1.482, 2.506, 6.747], ["Co", 2.657, 4.427, 6.724]], "their_moments_muB": [0.94, 0.0, 0.0, 0.0, 0.0, 0.94]}, "notes_on_the_results": {"doubts": ["It has moments in r²SCAN, unlike the bulk in these runs. r²SCAN tends to overestimate a metal's moments, so they may be too large or spurious."]}, "run_times": ["r²SCAN relaxation of a bulk crystal, in VASP, 2 runs (3 atoms): 20 to 49 s each on 16 vCPUs (AMD EPYC).", "r²SCAN bands of a bulk crystal, in VASP (3 atoms): 301 s on 32 vCPUs (AMD EPYC).", "PBEsol relaxation of a bulk crystal, in VASP, 2 runs (3 atoms): 12 to 26 s each on 16 vCPUs (AMD EPYC).", "PBEsol bands of a bulk crystal, in VASP (3 atoms): 138 s on 32 vCPUs (AMD EPYC).", "RPBE relaxation of a bulk crystal, in VASP, 2 runs (3 atoms): 9 to 20 s each on 16 vCPUs (AMD EPYC).", "RPBE bands of a bulk crystal, in VASP (3 atoms): 169 s on 32 vCPUs (AMD EPYC).", "PBEsol relaxation of a wire, in VASP, 2 runs (6 atoms): 26 to 52 s each on 16 vCPUs (AMD EPYC).", "r²SCAN relaxation of a wire, in VASP, 2 runs (6 atoms): 54 to 132 s each on 16 vCPUs (AMD EPYC, Intel Xeon).", "r²SCAN single point of a wire, in VASP, 5 runs (6 atoms): 75 to 499 s each on 16 vCPUs (AMD EPYC, Intel Xeon).", "r²SCAN relaxation of a wire, in VASP, which ended unfinished (6 atoms): 261 s on 16 vCPUs (AMD EPYC).", "r²SCAN bands of a wire, in VASP (6 atoms): 285 s on 16 vCPUs (AMD EPYC).", "r²SCAN single point of a bulk crystal, in VASP (3 atoms): 101 s on 16 vCPUs (AMD EPYC).", "PBEsol bands of a wire, in VASP (6 atoms): 216 s on 16 vCPUs (AMD EPYC).", "PBEsol single point of a wire, in VASP (6 atoms): 38 s on 16 vCPUs (AMD EPYC).", "PBEsol single point of a bulk crystal, in VASP (3 atoms): 36 s on 16 vCPUs (Intel Xeon).", "RPBE bands of a wire, in VASP (6 atoms): 372 s on 16 vCPUs (Intel Xeon).", "RPBE single point of a wire, in VASP (6 atoms): 38 s on 16 vCPUs (AMD EPYC).", "RPBE single point of a bulk crystal, in VASP (3 atoms): 31 s on 16 vCPUs (AMD EPYC)."]}